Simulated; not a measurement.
{"formula": "TaMn2Pd9", "space_group": "P4/mmm", "property": "plasma frequency and Fermi velocity", "method": {"name": "r²SCAN", "program": "The DFT code and BoltzTraP2 26.3.1", "known_error": "In our tests on 28 metals, its plasma frequencies missed the measured ones by 13% in the median and were mostly too high, most of all in the magnets Fe and FeSn, at 1.7 and 2.6 times the measured."}, "notes": ["BoltzTraP2 interpolated the bands from 1800 irreducible k-points. The sums over the Fermi surface are at 300 K, without spin–orbit coupling. The plasma frequency is Drude's, unscreened. All electrons are taken to have one mean free path λ, which isn't calculated. Correlations that make electrons heavier are left out.", "These are the figures of the magnetic order that is given, and can change much with that order.", "The remaining notes are on the crystal's structure and ground state.", "r²SCAN can give a metal moments that are too large, or that the real one lacks, and can choose the wrong order."], "caution": "The crystal's structure or ground state is in some doubt; see the notes after the results.", "values": {"plasma_frequency_eV": 3.63, "rms_fermi_velocity_1e5_m_per_s": 3.82, "resistivity_times_mean_free_path_1e-16_ohm_m2": 16.4, "lowest_plasma_frequency_eV": 2.15, "highest_plasma_frequency_eV": 4.18, "resistivity_times_mean_free_path_along_best_axis_1e-16_ohm_m2": 13.0, "resistivity_times_mean_free_path_along_worst_axis_1e-16_ohm_m2": 33.2}, "structure": {"cell": {"a": 3.916, "c": 11.741}, "sites": [["Ta", "1a", 0, 0, 0], ["Mn", "2g", 0, 0, 0.3386], ["Pd", "1c", 0.5, 0.5, 0], ["Pd", "2e", 0, 0.5, 0.5], ["Pd", "2h", 0.5, 0.5, 0.331], ["Pd", "4i", 0, 0.5, 0.1629]], "relaxed_in": "r²SCAN", "starting_structure": "a calculated one from the Alexandria database"}, "ground_state": {"method": "r²SCAN", "program": "dft", "energy_above_hull_meV_per_atom": 16, "magnetic_order": "antiferromagnetic", "kind_of_order_is_decided_in_this_method": false}, "notes_on_the_results": {"notes": ["The plasma frequency is 4.18 eV in the ab plane and 2.15 along c, with a root mean square of 3.63. On their own k-mesh, these sums have 0.52 states per eV and atom at the Fermi level.", "The resistivity times λ is 13.0 × 10⁻¹⁶ Ω m² in the ab plane and 33.2 along c, with a harmonic mean of 16.4.", "The remaining notes are on the crystal's structure and ground state.", "The magnetic order is undecided, since the lowest states are too close to rank with confidence."]}, "run_times": {"this_property": ["r²SCAN single point with band energies, 14 runs (12 atoms, 486 k-points, spin-polarised): from 28 s (bands at 56 k-points) to 87 s (bands at 320 k-points) on 16 vCPUs (AMD EPYC), summing to 16 min.", "BoltzTraP2, band interpolation and Boltzmann transport, 5 runs (12 atoms, 16 bands): from 5 s (56 irreducible k-points) to 32 s (1,800 irreducible k-points) on 4 vCPUs (AMD EPYC), summing to 66 s.", "Together these used 4.2 vCPU-hours."]}}